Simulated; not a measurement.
{"formula": "Sr2MgAg2Zn", "space_group": "Ibam", "property": "optical response and colour of a metal", "method": {"name": "r²SCAN", "program": "dft", "known_error": "In our tests on 21 metals, its reflectance near 633 nm missed the measured one by 4 percentage points in the median, but by 19 to 28 in copper, TiN and AuAl₂, and in an earlier test by 38 in VN."}, "notes": ["The spectrum is that of independent particles, without local fields or spin–orbit coupling. The free electrons' damping isn't calculated, but taken as 0.1 eV. The transitions between bands are smeared by 0.1 eV, and their lifetimes, which would smooth peaks and dips, are left out.", "A reflectance is a flat surface's at normal incidence, and the colour is that of its mirror reflection in daylight. They and ε are means over polarisations. The film is free-standing and has that mean ε, and the sunlight is AM1.5G. The sphere is far smaller than the wavelength, and a value for a range is a mean over photon energy.", "r²SCAN puts the filled d bands of Ag too high, so any transitions from them begin too low, in a true metal by some tenths of an eV.", "The lowest plasmon is taken as the first energy at which ε₁ rises through zero with an ε₂ under 2, or under 5 if that zero is sharp. The strongest peak of energy loss can lie far higher."], "values": {"unscreened_plasma_energy_of_free_electrons_eV": 4.39, "least_unscreened_plasma_energy_over_polarisations_eV": 2.83, "polarisation_of_plasmon_and_onset": "along c", "lowest_plasmon_eV": 4.61, "interband_onset_eV": null, "width_of_clear_window_above_plasmon_eV": 0.0, "reflectance_percent": {"450 nm": 73, "550 nm": 73, "633 nm": 71, "650 nm": 71}, "permittivity_at_633_nm": {"ε1": -10, "ε2": 12}, "interband_ε2": {"0.5 eV": 70, "0.75 eV": 33, "1 eV": 30, "1.25 eV": 19, "1.5 eV": 18, "2 eV": 12, "3 eV": 3.1, "5 eV": 2.7}, "plasmonic_quality_−ε1/ε2_at_633_nm": 0.84, "colour_CIELAB": {"L*": 88, "a*": -1, "b*": 0, "C*": 1}, "sunlight_absorbed_by_an_opaque_piece_percent": 26, "daylight_through_a_10_nm_film_percent": 36, "width_of_hyperbolic_range_eV": 0.0, "absorption_of_a_small_sphere_in_water_um2_per_um3": {"400 to 700 nm": 31, "700 to 1350 nm": 4.3}, "mean_interband_ε2_from_800_to_2500_nm": 30}, "structure": {"cell": {"a": 6.444, "b": 15.305, "c": 6.594}, "sites": [["Sr", "8j", 0.242, 0.3323, 0], ["Mg", "4a", 0, 0, 0.25], ["Ag", "8j", 0.2401, 0.6, 0], ["Zn", "4b", 0.5, 0, 0.25]], "relaxed_in": "r²SCAN", "starting_structure": "a calculated one from the Alexandria database"}, "ground_state": {"method": "r²SCAN", "program": "dft", "energy_above_hull_meV_per_atom": 48, "magnetic_order": "none"}, "notes_on_the_results": {"notes": ["The free electrons' plasma energy is 4.39 eV (4.8 along a, 2.8 along b and 5.2 along c). The plasmon is given for light polarised along c, where the crystal conducts best. With the transitions between bands, the lowest plasmon lies at 4.61 eV, where that polarisation's ε₁ rises through zero and ε₂, with the free electrons' part, is 1.9. By axis, the lowest plasmons are: 4.69 eV along a, none under 8 eV (a zero at 0.79 eV is too damped) along b and 4.61 eV along c.", "Up to 8 eV, the mean ε₂ of the transitions between bands has a local peak of 4.0 at 5.3 eV. For light polarised along c, the ε₂ of the transitions between bands is already over 1 at 0.3 eV, the lowest energy that is looked at, so no onset is given. It is over 1 at the plasmon, so no clear window, in which it would stay under 1, opens there.", "At 633 nm, by axis, ε is −13 + 9.1i along a, −4.8 + 20i along b and −13 + 7.3i along c. Depending on the polarisation, it reflects 75% along a, 59% along b and 78% along c, a contrast of 19 points.", "Between 0.5 and 5 eV, a small sphere of it in water absorbs with its most prominent peak at 3.47 eV, where its cross-section for each volume is 152 μm² per μm³ and ε is −3.2 + 1.8i for the polarisation that absorbs most. The sphere's plasmon needs ε₁ near −3.5 and a small ε₂.", "From 4.62 eV to 4.92 eV, ε₁ is negative for one polarisation and positive for another, and that is the widest of several such stretches. But to count as hyperbolic it has to be larger in size than ε₂ in both, and no such range is 0.05 eV wide. Within that stretch it comes nearest at 4.76 eV, where ε is 0.24 + 1.7i along a, −0.57 + 2.1i along b and 0.56 + 1.9i along c."]}, "run_times": {"this_property": ["r²SCAN single point with independent-particle optics (12 atoms, 200 k-points, 100-point k-mesh for the optics, 191 bands, k·p interpolation between the k-points): 2.7 min on 4 vCPUs (AMD EPYC)."]}}